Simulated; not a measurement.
{"formula": "CaRuO3", "space_group": "R-3c", "property": "optical response and colour of a metal", "method": {"name": "r²SCAN", "program": "dft", "known_error": "In our tests on 21 metals, its reflectance near 633 nm missed the measured one by 4 percentage points in the median, but by 19 to 28 in copper, TiN and AuAl₂, and in an earlier test by 38 in VN."}, "notes": ["The spectrum is that of independent particles, without local fields or spin–orbit coupling. The free electrons' damping isn't calculated, but taken as 0.1 eV. The transitions between bands are smeared by 0.1 eV, and their lifetimes, which would smooth peaks and dips, are left out.", "A reflectance is a flat surface's at normal incidence, and the colour is that of its mirror reflection in daylight. They and ε are means over polarisations. The film is free-standing and has that mean ε, and the sunlight is AM1.5G. The sphere is far smaller than the wavelength, and a value for a range is a mean over photon energy.", "These are the figures of the magnetic order that is given, and can change much with that order. The plasma energy and colour can be far off if the moments are false.", "The lowest plasmon is taken as the first energy at which ε₁ rises through zero with an ε₂ under 2, or under 5 if that zero is sharp. The strongest peak of energy loss can lie far higher.", "The remaining notes are on the crystal's structure and ground state.", "Without a U, r²SCAN can turn an insulating oxide or halide with moments into a metal.", "r²SCAN can give a metal moments that are too large, or that the real one lacks, and can choose the wrong order."], "caution": "The crystal's structure or ground state is in some doubt; see the notes after the results.", "structure": {"cell": {"a": 5.515, "c": 13.002}, "sites": [["Ca", "6a", 0, 0, 0.25], ["Ru", "6b", 0, 0, 0], ["O", "18e", 0.4154, 0, 0.25]], "relaxed_in": "r²SCAN", "starting_structure": "a calculated one from the Open Quantum Materials Database"}, "values": {"unscreened_plasma_energy_of_free_electrons_eV": 2.6, "polarisation_of_plasmon_and_onset": "none, as they are those of the mean ε", "lowest_plasmon_eV": 1.34, "interband_onset_eV": null, "width_of_clear_window_above_plasmon_eV": 0.41, "reflectance_percent": {"450 nm": 26, "550 nm": 22, "633 nm": 18, "650 nm": 17}, "permittivity_at_633_nm": {"ε1": 5.8, "ε2": 1.6}, "interband_ε2": {"0.5 eV": 24, "0.75 eV": 5.6, "1 eV": 2.4, "1.25 eV": 1.1, "1.5 eV": 0.64, "2 eV": 1.8, "3 eV": 6.4, "5 eV": 3.5}, "colour_CIELAB": {"L*": 54, "a*": -2, "b*": -7, "C*": 7}, "sunlight_absorbed_by_an_opaque_piece_percent": 67, "daylight_through_a_10_nm_film_percent": 69, "width_of_hyperbolic_range_eV": 0.0, "absorption_of_a_small_sphere_in_water_um2_per_um3": {"400 to 700 nm": 8.3, "700 to 1350 nm": 18}, "mean_interband_ε2_from_800_to_2500_nm": 4.5}, "ground_state": {"method": "r²SCAN", "program": "dft", "energy_above_hull_meV_per_atom": 30, "magnetic_order": "ferromagnetic"}, "notes_on_the_results": {"notes": ["With the transitions between bands, the lowest plasmon lies at 1.34 eV, where the mean ε₁ rises through zero and ε₂, with the free electrons' part, is 1.1. By axis, the lowest plasmons are: 1.34 eV across c and 1.35 eV along c.", "Up to 8 eV, the mean ε₂ of the transitions between bands has local peaks of 7.6 at 3.2 eV and 4.7 at 7.0 eV. It is already over 1 at 0.3 eV, the lowest energy that is looked at, so no onset is given. But it falls under 1 higher up. Counting only energies below 5 eV, it stays there longest from 1.29 eV, and that stretch ends at 1.75 eV. It stays under 1 from the plasmon up to 1.75 eV, which is a clear window of 0.41 eV.", "Between 0.5 and 5 eV, a small sphere of it in water absorbs with its most prominent peak at 1.15 eV, where its cross-section for each volume is 62 μm² per μm³ and ε is −3.1 + 1.8i. The sphere's plasmon needs ε₁ near −3.5 and a small ε₂.", "The remaining notes are on the crystal's structure and ground state.", "The crystal lies 30 meV per atom above another structure of this formula, a measured one (COD 1533864) in space group Pnma.", "The Ru ions lie on a symmetry axis and, by a rough count from the net moment, may have their d level partly filled, and no run started from a Jahn–Teller distortion that alternates from ion to ion. So r²SCAN could have missed a gap that needs such a distortion, or an order of the orbitals or charges.", "The ground state leaves out spin–orbit coupling, which is strong on Ru, and can change or remove the moments, and with them the order and any gap."]}, "run_times": {"this_property": ["r²SCAN single point with independent-particle optics (10 atoms, 1,024 k-points, 104 bands, k·p interpolation between the k-points, spin-polarised): 56 s on 16 vCPUs (AMD EPYC)."]}}